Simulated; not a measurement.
{"formula": "RhSe", "space_group": "Cmcm", "property": "relaxed structure and formation energy", "method": {"name": "r²SCAN+rVV10", "program": "dft", "known_error": "On layered crystals in our tests, it missed measured formation enthalpies by 0.08 eV per atom and volumes by 1.9% on average. Its competing phases and elements may have used any of our builds. Put on one zero, their energies agreed within 0.13 meV per atom in nine of ten, but about one magnetic run in fifty ended in another state."}, "notes": ["A learned potential took the relaxation's first steps, and DFT finished it. No distortion of lower symmetry was looked for, except any that an order of spins or orbitals brings, so the crystal may be unstable against one.", "The hull is built from a list of measured and predicted phases of these elements, in the same method. Most of those were relaxed by a learned potential and then loosely by DFT, which in a few left the potential's cell as it was.", "In our tests the cohesive energies of 22 transition metals missed by 0.4 eV per atom on average, and a compound carries its elements' errors in proportion.", "The states at the Fermi level are averaged over about 0.1 eV.", "The formation energy is relative to fcc Rh and trigonal Se."], "caution": "Some of these results are doubtful; see the notes after them.", "structure": {"cell": {"a": 3.906, "b": 11.295, "c": 3.847}, "sites": [["Rh", "4c", 0, 0.246, 0.25], ["Se", "4c", 0, 0.6185, 0.25]], "relaxed_in": "r²SCAN+rVV10", "before_relaxation": {"source": "a calculated one from the Alexandria database", "space_group": "Cmcm", "cell": {"a": 3.963, "b": 11.482, "c": 3.906}, "sites": [["Rh", "4c", 0, 0.2466, 0.25], ["Se", "4c", 0, 0.6198, 0.25]]}}, "values": {"formation_energy_eV_per_atom": -0.255, "energy_above_hull_meV_per_atom": 181, "cohesive_energy_eV_per_atom": 4.52, "band_gap_eV": 0.0, "states_at_fermi_level_per_eV_per_atom": 0.88, "unenhanced_sommerfeld_coefficient_mJ_per_K2_per_mol_of_atoms": 2.08, "density_g_per_cm3": 7.12, "volume_Å3_per_atom": 21.22, "magnetic_order": "none", "dimensions_of_bonding": 2, "is_polar": false, "nearest_neighbours_Å": {"Rh–Se": 2.43}, "neighbours": {"Rh": "4 Se (2 at 2.43 and 2 at 2.46 Å) and 4 Rh at 2.74 Å [RhSe₄ tetrahedron, angles 103 to 112°]", "Se": "4 Rh (2 at 2.43 and 2 at 2.46 Å)"}, "lowest_mixture_of_other_formulas": [{"formula": "Rh2Se3", "space_group": "Pbcn", "share_of_atoms": 0.833, "formation_energy_eV_per_atom": -0.523, "structure_is_from": "the Materials Project"}, {"formula": "Rh", "share_of_atoms": 0.167}], "energy_above_that_mixture_meV_per_atom": 181}, "measured": ["Measured on RhSe (P63/mmc): volume 15.95 Å³/atom (diffraction)."], "notes_on_the_results": {"notes": ["Through its 4 Se, Rh shares edges with 4 Rh, and corners with 4 Rh (Rh–Se–Rh 103 to 107°).", "The strongest bonds, judged by their lengths, form layers, and the shortest contact between those is Se–Se at 3.30 Å.", "Another structure of this formula, one from Alexandria in space group R3m, lies 119 meV per atom below the crystal. That structure has a formation energy of −0.374 eV per atom and 17.7 Å³ per atom, and is listed with 6 atoms in its primitive cell. On its own mesh of k-points, that structure's gap is zero in r²SCAN+rVV10.", "Another structure of this formula, one from the Materials Project in space group P6_3/mmc, lies 56 meV per atom below the crystal.", "No lower state came from starting with parallel or opposed spins."]}, "run_times": {"relaxation_and_ground_state": ["The learned potential PET-MAD, first guess at the structure, which DFT may not use (4 atoms): 14 s on 4 vCPUs (AMD EPYC).", "r²SCAN+rVV10 single point, 9 runs: from 7 s (4 atoms, 400 k-points, light settings) to 35 s (4 atoms, 400 k-points, spin-polarised, light settings) on 4 vCPUs (Intel Xeon), summing to 2.5 min.", "r²SCAN+rVV10 single point, 2 runs (8 atoms, spin-polarised, light settings): 11 s (200 k-points) and 11 s (240 k-points) on 16 vCPUs (Intel Xeon).", "r²SCAN+rVV10 relaxation, 3 runs (4 atoms): from 16 s (400 k-points, spin-polarised, 9 steps) to 45 s (2,496 k-points, 8 steps) on 16 vCPUs (Intel Xeon), summing to 79 s.", "r²SCAN+rVV10 relaxation (4 atoms, 480 k-points, 7 steps): 44 s on 4 vCPUs (Intel Xeon).", "r²SCAN+rVV10 single point with band energies (4 atoms, 540 k-points, bands at 375 k-points): 8 s on 16 vCPUs (Intel Xeon).", "Together these used 43 vCPU-minutes."]}}